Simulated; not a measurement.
{"formula": "Tl3TeO3F3", "space_group": "R3m", "property": "effective masses", "method": {"name": "r²SCAN without spin–orbit coupling or phonons, as the bare bands' conductivity masses, averaged over each edge's carriers at 300 K", "program": "The DFT code and BoltzTraP2 26.3.1", "known_error": "We have no test on bands as narrow as its holes', whose masses depend strongly on the functional, and whose real carriers often hop as small polarons, while in our tests the electrons' masses of 12 semiconductors were 8% off HSE06's."}, "notes": ["A carrier's mass is the harmonic mean over directions.", "The distance to the next band is the least at one k-point, among the states within 0.1 eV of the edge.", "Spin–orbit coupling on its heavy atoms can change the masses markedly.", "Coordinates of k are in the reciprocal axes of the conventional cell.", "The remaining notes are on the crystal's structure and ground state.", "The gap in r²SCAN is typically 20 to 30% too narrow, by our tests."], "structure": {"cell": {"a": 6.131, "c": 17.863}, "sites": [["Tl", "3a", 0, 0, 0], ["Tl", "3a", 0, 0, 0.2087], ["Tl", "3a", 0, 0, 0.4602], ["Te", "3a", 0, 0, 0.7297], ["O", "9b", 0.1566, 0.8434, 0.7752], ["F", "9b", 0.1955, 0.8045, 0.3218]], "relaxed_in": "r²SCAN", "starting_structure": "a calculated one, made by putting other elements into a structure from the Materials Project or the Crystallography Open Database and relaxing it with the learned potential PET-OMat"}, "values": {"electron_mass_mₑ": 0.83, "electron_masses_by_direction_mₑ": {"in the ab plane": 1.3, "along c": 0.49}, "electron_density_of_states_mass_mₑ": 0.89, "effective_density_of_conduction_states_at_300_K_per_cm3": 2.1e+19, "conduction_bottom_at": "zone-boundary point k = (0, 0, 1.5)", "distance_to_the_next_conduction_band_eV": 1.61, "hole_mass_mₑ": 7.4, "hole_masses_by_direction_mₑ": {"in the ab plane": 7.6, "along c": 7.2}, "hole_density_of_states_mass_mₑ": 18, "effective_density_of_valence_states_at_300_K_per_cm3": 1.9e+21, "valence_top_at": "near k = (0.27, 0.27, 1.5)", "distance_to_the_next_valence_band_eV": 0.2}, "ground_state": {"method": "r²SCAN", "program": "dft", "energy_above_hull_meV_per_atom": 31, "magnetic_order": "none"}, "notes_on_the_results": {"notes": ["The valence band comes within 0.02 eV of its top at a point near k = (0.13, 0.5, 0.6) too.", "The remaining notes are on the crystal's structure and ground state.", "The crystal's relaxation began in space group R3 with 10 atoms in the primitive cell, and ended within 0.03 Å of the higher symmetry of space group R3m."]}, "run_times": {"this_property": ["r²SCAN single point with band energies, 2 runs (10 atoms, 4×4×4 k-mesh): 8 s (bands at 1 k-point) and 16 s (bands at 40 k-points) on 4 vCPUs (Intel Xeon).", "r²SCAN single point with band energies, 4 runs (10 atoms, 4×4×4 k-mesh): from 12 s (bands at 228 k-points) to 26 s (bands at 320 k-points) on 16 vCPUs (Intel Xeon), summing to 67 s.", "BoltzTraP2, band interpolation and Boltzmann transport (10 atoms, 4 bands, 489 irreducible k-points): 5 s on 4 vCPUs (AMD EPYC).", "Together these used 20 vCPU-minutes."]}}